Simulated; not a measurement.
{"formula": "K2CuNbS4", "space_group": "Fddd", "property": "effective masses", "method": {"name": "r²SCAN+rVV10 without spin–orbit coupling or phonons, as the bare bands' conductivity masses, averaged over each edge's carriers at 300 K", "program": "The DFT code and BoltzTraP2 26.3.1", "known_error": "In our tests against HSE06 with spin–orbit coupling, r²SCAN's mean masses were 8% off for the electrons of 12 semiconductors and 13% off for the holes of nine, which were mostly too light."}, "notes": ["A carrier's mass is the harmonic mean over directions.", "The distance to the next band is the least at one k-point, among the states within 0.1 eV of the edge.", "Coordinates of k are in the reciprocal axes of the conventional cell.", "The remaining notes are on the crystal's structure and ground state.", "A crystal with this formula and space group has been made, but this one began from another, predicted structure, and needn't have the same arrangement of atoms.", "r²SCAN+rVV10 puts Cu's and Ag's filled d levels too high, so such a compound's gap is typically 0.6 to 1.1 eV too narrow, and can close."], "values": {"electron_mass_mₑ": 1.9, "electron_masses_by_direction_mₑ": {"along a": 1.4, "along b": 1.5, "along c": 4.1}, "electron_density_of_states_mass_mₑ": 1.9, "effective_density_of_conduction_states_at_300_K_per_cm3": 6.3e+19, "conduction_bottom_at": "Γ", "distance_to_the_next_conduction_band_eV": 0.0, "hole_mass_mₑ": 1.2, "hole_masses_by_direction_mₑ": {"along c": 0.85, "along a": 1.1, "along b": 2.8}, "hole_density_of_states_mass_mₑ": 2.0, "effective_density_of_valence_states_at_300_K_per_cm3": 7.1e+19, "valence_top_at": "near k = (0.58, 0, 0)", "distance_to_the_next_valence_band_eV": 0.36}, "structure": {"origin_choice": 2, "cell": {"a": 5.49, "b": 13.035, "c": 22.841}, "sites": [["K", "16g", 0.125, 0.125, 0.3029], ["Cu", "8a", 0.125, 0.125, 0.125], ["Nb", "8b", 0.125, 0.125, 0.625], ["S", "32h", 0.1237, 0.273, 0.8192]], "relaxed_in": "r²SCAN+rVV10", "starting_structure": "a calculated one from the Alexandria database"}, "ground_state": {"method": "r²SCAN+rVV10", "program": "dft", "energy_above_hull_meV_per_atom": 7, "magnetic_order": "none"}, "notes_on_the_results": {"notes": ["The remaining notes are on the crystal's structure and ground state.", "The crystal lies 7 meV per atom above another structure of this formula, a measured one (COD 8103944) in space group Fddd too but with its atoms arranged differently."]}, "run_times": {"this_property": ["r²SCAN+rVV10 single point with band energies, 5 runs (16 atoms, 20 k-points): from 17 s (bands at 42 k-points) to 52 s (bands at 320 k-points) on 16 vCPUs, summing to 2.6 min.", "BoltzTraP2, band interpolation and Boltzmann transport (16 atoms, 7 bands, 474 irreducible k-points): 4 s on 4 vCPUs (AMD EPYC).", "Together these used 42 vCPU-minutes."]}}